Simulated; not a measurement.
{"formula": "BiVO4", "space_group": "I4_1/a", "property": "relaxed structure and ground state", "method": {"name": "r²SCAN+D3", "program": "dft", "in_general": "The crystal is relaxed with density functional theory in a plane-wave PAW code, using r²SCAN+D3, with spin. That is r²SCAN, a meta-GGA functional, with the D3(BJ) correction for dispersion forces. DFT starts from a learned potential's guess (PET-MAD or PET-OMat) where that lies near the starting structure, and from the starting structure too where the guess goes far. A few collinear magnetic orders are tried wherever a moment survives, and the relaxation keeps the starting symmetry unless such an order lowers it. All this is at 0 K, for perfectly ordered crystals, without zero-point energy, spin–orbit coupling or a Hubbard U. D3 adds an attraction between pairs of atoms, whose strength goes by their elements and their numbers of neighbours. It is used with Becke–Johnson damping and without its three-body term. D4 has one, but its pair terms differ too, since they depend on charges and have other fitted numbers. In the binding between layers, chains or molecules, that difference outweighed the triples in about half of 38 crystals that we compared. For some elements the pairs' strength can change abruptly with the number of neighbours, which put steps of up to 75 meV per atom in the energies of their measured crystals as we scaled the cells. Such steps turned up with Cr, Mn, Fe, Co, Ni, Ge, Mo, Tc, Ru, Pd, In, Sn, W, Re, Tl and Pb, though seldom with some of them.", "caveats": ["Spin–orbit coupling, which is left out, may narrow this gap. In our tests on 266 insulators with bismuth, pooled over methods from PBE and r²SCAN to hybrids and G₀W₀, it took 0.45 eV off the gap in the median, and up to 1.7."]}, "values": {"volume_Å3_per_atom": 12.57, "density_g_per_cm3": 7.13, "formation_energy_eV_per_atom": -2.135, "band_gap_eV": 2.38, "least_direct_gap_eV": 2.46, "magnetic_order": "none"}, "structure": {"origin_choice": 2, "cell": {"a": 5.108, "c": 11.567}, "sites": [["Bi", "4a", 0, 0.25, 0.125], ["V", "4b", 0, 0.25, 0.625], ["O", "16f", 0.1398, -0.001, 0.2959]], "relaxed_in": "r²SCAN+D3", "starting_structure": "a calculated one from the Materials Project", "before_relaxation": {"space_group": "I4_1/a", "origin_choice": 2, "cell": {"a": 5.122, "c": 11.592}, "sites": [["Bi", "4a", 0, 0.25, 0.125], ["V", "4b", 0, 0.25, 0.625], ["O", "16f", 0.141, 0, 0.2959]]}}, "measured": ["Measured at 295 K, in space group C2/c: a = 7.247 Å, b = 11.697 Å, c = 5.090 Å and β = 134.22° (Sleight et al., Materials Research Bulletin, 1979; COD 9013437). The relaxed volume is 2.4% smaller. The relaxed crystal is more symmetric than the measured one: its cell's shape differs by strains of up to 1.2%, and its atoms are displaced by up to 0.10 Å."], "notes_on_the_results": {"notes": ["Relaxed BiVO₄: space group I4_1/a, 12 atoms in the primitive cell, 12.57 Å³ per atom, 7.13 g/cm³", "Neighbours: Bi has 8 O (4 at 2.42 and 4 at 2.46 Å) [BiO₈ triangular dodecahedron]. V has 4 O at 1.72 Å [VO₄ tetrahedron, angles 106 to 116°]. O has 1 V at 1.72 Å and 2 Bi at 2.42 and 2.46 Å. The shortest Bi–V distance is 3.61 Å, Bi–Bi 3.86 Å and V–V 3.86 Å.", "Formation energy: −2.135 eV per atom, from rhombohedral Bi (space group R-3m), bcc V (space group Im-3m) and O₂ molecules.", "Magnetism: no moments survive from a start with parallel spins.", "Band gap (r²SCAN+D3): 2.38 eV, indirect, from a point near k = (0.33, 0.35, 0) to a point near k = (0.09, 0.5, 0). The least direct gap is 2.46 eV, at a point near k = (0.11, 0.46, 0). Spin–orbit coupling, which is left out, may narrow this gap. In our tests on 266 insulators with bismuth, pooled over methods from PBE and r²SCAN to hybrids and G₀W₀, it took 0.45 eV off the gap in the median, and up to 1.7. Here k is in the reciprocal axes of the conventional cell."]}, "run_times": {"this_calculation": ["The learned potential PET-OMat, first guess at the structure, which DFT may not use (12 atoms): 10 s on 4 vCPUs (AMD EPYC).", "r²SCAN+D3 single point, 2 runs (12 atoms): 10 s (256 k-points) and 12 s (75 k-points, spin-polarised) on 4 vCPUs (AMD EPYC).", "r²SCAN+D3 relaxation (12 atoms, 75 k-points, 5 steps): 12 s on 4 vCPUs (AMD EPYC).", "r²SCAN+D3 single point with band energies, 3 runs (12 atoms, 75 k-points): from 13 s (bands at 60 k-points) to 16 s (bands at 82 k-points) on 4 vCPUs, summing to 44 s.", "s-dftd3, D3 dispersion energies at several volumes (12 atoms): 1 s on 4 vCPUs (AMD EPYC).", "Together these used 5.9 vCPU-minutes."]}}